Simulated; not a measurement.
{"formula": "Y4Cu3Au", "space_group": "Pmm2", "property": "electric field gradients and quadrupole couplings", "method": {"name": "r²SCAN", "program": "dft", "known_error": "These runs use's own PAW data, which differ from the ground state's."}, "notes": ["The gradients are for atoms at rest. Vzz is the tensor's principal value of largest size. A coupling is the size of eQVzz/h, for the isotope's tabulated quadrupole moment Q (Stone, IAEA, INDC(NDS)-0833, 2021). A site's number counts its element's sites in the structure's order.", "Spin–orbit coupling is left out, which can move the gradients at and beside Au. In our tests it moved some heavy elements' by next to nothing, and Bi's in Bi₂Se₃ by over half."], "caution": "Some of these results are doubtful; see the notes after them.", "values": {"sites": {"Y1": {"Vzz_1e21_V_per_m2": 4.06, "asymmetry": 0.45}, "Y2": {"Vzz_1e21_V_per_m2": 1.5, "asymmetry": 0.38}, "Y3": {"Vzz_1e21_V_per_m2": 2.49, "asymmetry": 0.55}, "Y4": {"Vzz_1e21_V_per_m2": -1.33, "asymmetry": 0.65}, "Cu1": {"Vzz_1e21_V_per_m2": -4.86, "asymmetry": 0.31, "isotope": "63Cu", "quadrupole_coupling_size_MHz": 25.9, "highest_NQR_line_MHz": 13.1}, "Cu2": {"Vzz_1e21_V_per_m2": -5.35, "asymmetry": 0.09, "isotope": "63Cu", "quadrupole_coupling_size_MHz": 28.4, "highest_NQR_line_MHz": 14.2}, "Cu3": {"Vzz_1e21_V_per_m2": -3.71, "asymmetry": 0.47, "isotope": "63Cu", "quadrupole_coupling_size_MHz": 19.7, "highest_NQR_line_MHz": 10.2}, "Au": {"Vzz_1e21_V_per_m2": 22.8, "asymmetry": 0.91, "Vzz_axis": "along a", "isotope": "197Au", "quadrupole_coupling_size_MHz": 301, "highest_NQR_line_MHz": 170}}}, "structure": {"cell": {"a": 3.768, "b": 4.529, "c": 10.402}, "sites": [["Y", "1a", 0, 0, 0], ["Y", "1b", 0, 0.5, 0.2858], ["Y", "1c", 0.5, 0, 0.5042], ["Y", "1d", 0.5, 0.5, 0.7739], ["Cu", "1a", 0, 0, 0.7105], ["Cu", "1b", 0, 0.5, 0.5704], ["Cu", "1c", 0.5, 0, 0.2204], ["Au", "1d", 0.5, 0.5, 0.0636]], "relaxed_in": "r²SCAN", "starting_structure": "a calculated one from the Alexandria database"}, "ground_state": {"method": "r²SCAN", "program": "dft", "energy_above_hull_meV_per_atom": 11, "magnetic_order": "none"}, "notes_on_the_results": {"notes": ["By Löwdin's projections in the DFT code, Au's d orbitals hold 9.56 electrons, and dxy + dx²−y² − (dxz + dyz)/2 − dz² is −0.02, with z along the axis of Vzz. These counts move charge from anions to cations, so they compare only between sites with like neighbours, and to about 0.03 electron. A positive imbalance makes Vzz more positive, but uneven p orbitals, which aren't counted, often outweigh it.", "The gradient at Au is less sure than the known error says. Those of linear gold(I) were 11 to 38% too small, and those of square-planar gold(III) up to 1.9 mm/s off, most of all where the measured one is near zero.", "At Y1, Y2, Y3, Y4, Cu1, Cu2 and Cu3, a coarser mesh of k-points may change the gradient by up to a quarter, or by 0.04 × 10²¹ V/m² where it is small.", "Where the asymmetry is near 1, Vzz's sign and axis say little."]}, "run_times": {"this_property": ["r²SCAN single point with electric field gradients (8 atoms, 2,112 k-points): 4.4 min on 4 vCPUs (Intel Xeon).", "r²SCAN single point with electric field gradients on a coarser k-mesh as a check (8 atoms, 1,080 k-points): 61 s on 4 vCPUs (Intel Xeon).", "r²SCAN single point (8 atoms, 504 k-points): 51 s on 4 vCPUs (AMD EPYC).", "Together these used 25 vCPU-minutes."]}}